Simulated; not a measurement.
{"guest": "Zr", "face": "ScSi(010)", "about": "Zr in place of Si, from the face inwards. That bears on whether it gathers at the face of a growing film of ScSi, or is buried in it. The face was cut from the crystal with a = 3.98, b = 9.87, c = 3.66 Å, with Sc outermost.", "method": "Plane-wave PAW DFT in VASP 6.6.1, with its usual datasets at 450 eV. rev-vdW-DF2 made the structures, from the proposals of the learned potential PET-MAD. RPBE, BEEF-vdW and r²SCAN+rVV10 are single points on those, with all lengths scaled to each one's own lattice. The face is an ideal one, in a small cell with no other defect, and energies are electronic unless they say otherwise. The slab is Sc24Si24, 12.5 Å thick with its lowest 16 atoms held, in a cell of 0.58 nm² by 26.1 Å. Its k-mesh is 3×3 for structures and 4×4 shifted for energies, which are extrapolated from a Gaussian smearing of 0.2 eV, and have a dipole correction. The slab's runs have no spin, and each state was tested for a magnet from one start in rev-vdW-DF2. Against rev-vdW-DF2's, lengths are +1.2% in RPBE, +0.1% in BEEF-vdW, +0.2% in r²SCAN+rVV10. The guest is counted from solid Zr, and the atom that it replaces from solid Si, which needn't be in equilibrium with this compound.", "search": "One Si atom was replaced in each of 3 of its planes. At each site, PET-MAD relaxed 32 starts up to 1.5 Å off the site, and DFT the lowest one or two that stayed within 2.4 Å of it and left the other atoms on theirs. Any structure in which whole planes of the film had slid was set aside, even if lower, since these values are for the unfaulted film. The guest may be lower between the atoms, on top of the face, or where a neighbour has filled the site, none of which is sought here, and nor is any barrier.", "known_errors": ["Our check against measurements, mostly quoted ones, had only lone atoms in pure metals, with no halogen and only two on a lattice site. It added the interstitials' zero-point energies. For the deepest H's energy against the enthalpy of solution in the bulk, in 14 cases (H), rev-vdW-DF2 was off by a mean 0.11 eV (24% of their mean size), and by 21% in the changes between them, which met our mark. The first figure is 42% in RPBE, 52% in BEEF-vdW and 23% in r²SCAN+rVV10. For the face's state against the deepest, beside the enthalpy of segregation, in 15 cases (C, S, Si and H), rev-vdW-DF2 was off by a mean 0.29 eV (23% of their mean size), and by 56% in the changes between them, which missed our mark. The first figure is 25% in RPBE, 25% in BEEF-vdW and 30% in r²SCAN+rVV10. Those on a lattice site were off by 0.70 eV (50%) and 0.75 eV (79%), against measurements that we had marked beforehand as weak.", "In random samples, the differences between a case's states and tops moved by a mean 0.01 eV (1% of their mean size) and at most 0.10 eV, in 174 cases, with two more k-points each way in rev-vdW-DF2. Lone atoms' formation energies then moved by a mean 0.01 eV (1% of their mean size) and at most 0.14 eV, in 171 cases. The Bader charges' grid wasn't tested.", "Our DFT code, a second code with its own datasets, differed on the energies between states and tops by a mean 0.02 eV (1% of their mean size) and at most 0.14 eV, in 122 cases, and in r²SCAN+rVV10 by a mean 0.02 eV (1% of their mean size) and at most 0.15 eV, in 122 cases. It didn't repeat the formation energies.", "On lattice sites, a larger slab moved those differences in rev-vdW-DF2 by a mean 0.11 eV (13% of their mean size) and at most 0.53 eV, in 18 cases, and the formation energies by a mean 0.09 eV (5% of their mean size) and at most 0.59 eV, in 20 cases.", "Between the atoms, a larger slab moved those differences in rev-vdW-DF2 by a mean 0.08 eV (4% of their mean size) and at most 0.37 eV, in 9 cases, and the formation energies by a mean 0.05 eV (4% of their mean size) and at most 0.20 eV, in 9 cases.", "With three times the starts, on the same potential, 1 of 119 states and 1 of 15 tops were new or over 0.05 eV lower."], "sites": [{"site_under_the_outermost_atoms_Å": 0.4, "the_guest_lies": "in the site", "formation_energy_eV": {"rev-vdW-DF2": 2.94, "RPBE": 2.9, "BEEF-vdW": 2.97, "r²SCAN+rVV10": 3.21, "range": "0.31 eV, 10% of their mean size", "signs": "agree"}, "energy_over_that_at_5.4_Å_eV": {"rev-vdW-DF2": -0.73, "RPBE": -0.72, "BEEF-vdW": -0.7, "r²SCAN+rVV10": -0.76, "range": "0.06 eV, 8% of their mean size", "signs": "agree"}, "in_rev-vdW-DF2": {"move_off_the_site_Å": 0.74, "height_over_the_clean_face's_outermost_atoms_Å": 0.34, "nearest_neighbours_Å": {"Si": [2.82, 2.83], "Sc": [2.85, 2.85, 2.85, 2.85]}, "bader_charge_e": -0.16, "largest_move_of_a_film_atom_Å": 0.21, "it_and_its_neighbours_Å": "Zr 0.00 0.00 0.34; Si 0.00 1.68 -1.93; Si 0.00 -1.68 -1.93; Sc -2.11 1.88 -0.01; Sc 2.12 1.87 -0.01; Sc -2.11 -1.88 -0.01; Sc 2.12 -1.88 -0.01"}}, {"site_under_the_outermost_atoms_Å": 2.1, "the_guest_lies": "beside or over the vacancy, rather than in it", "formation_energy_eV": {"rev-vdW-DF2": 3.02, "RPBE": 2.87, "BEEF-vdW": 2.98, "r²SCAN+rVV10": 3.14, "range": "0.27 eV, 9% of their mean size", "signs": "agree"}, "energy_over_that_at_5.4_Å_eV": {"rev-vdW-DF2": -0.65, "RPBE": -0.75, "BEEF-vdW": -0.69, "r²SCAN+rVV10": -0.82, "range": "0.17 eV, 23% of their mean size", "signs": "agree"}, "in_rev-vdW-DF2": {"move_off_the_site_Å": 0.88, "height_over_the_clean_face's_outermost_atoms_Å": -1.48, "nearest_neighbours_Å": {"Si": [2.71, 2.82, 2.84], "Sc": [2.8, 2.8, 2.87, 2.87, 3.33, 3.37, 3.38]}, "bader_charge_e": -0.13, "largest_move_of_a_film_atom_Å": 1.47, "it_and_its_neighbours_Å": "Zr 0.00 0.00 -1.48; Si 0.00 -0.94 1.05; Sc -2.21 -1.17 -2.75; Sc 2.21 -1.17 -2.74; Si 0.00 -2.76 -2.07; Si 0.00 2.58 -0.30; Sc -2.09 0.80 0.31; Sc 2.09 0.80 0.31; Sc 0.00 0.63 -4.75; Sc -1.96 2.53 -2.55; Sc 1.96 2.53 -2.55"}}, {"site_under_the_outermost_atoms_Å": 5.4, "the_guest_lies": "in the site", "formation_energy_eV": {"rev-vdW-DF2": 3.67, "RPBE": 3.62, "BEEF-vdW": 3.67, "r²SCAN+rVV10": 3.96, "range": "0.34 eV, 9% of their mean size", "signs": "agree"}, "in_rev-vdW-DF2": {"move_off_the_site_Å": 0.28, "height_over_the_clean_face's_outermost_atoms_Å": -5.11, "nearest_neighbours_Å": {"Si": [2.64, 2.65], "Sc": [2.78, 2.88, 2.88, 2.88, 2.88, 3.13, 3.14]}, "bader_charge_e": -0.18, "largest_move_of_a_film_atom_Å": 0.3, "it_and_its_neighbours_Å": "Zr 0.00 0.00 -5.11; Si 0.00 -1.82 -7.03; Si 0.00 1.82 -7.02; Sc -0.01 0.01 -2.32; Sc 2.11 -1.93 -4.75; Sc -2.11 -1.92 -4.75; Sc 2.11 1.94 -4.75; Sc -2.11 1.93 -4.76; Sc 1.98 0.00 -7.53; Sc -1.99 0.00 -7.53"}}], "doubts": ["Some of these results are doubtful; see the notes after them."], "notes_on_the_results": {"doubts": ["The state at 0.4 Å wasn't fully relaxed, and has a force of 0.20 eV/Å.", "The state at 2.1 Å has one of the film's atoms 1.5 Å off its site, so its energy includes that rearrangement.", "The state at 5.4 Å may be a magnet, as its test with spin gave no usable energy."]}, "run_times": ["rev-vdW-DF2 single points on a crystal at several volumes in VASP, 3 runs (2 to 4 atoms): 289 to 665 s each on 16 vCPUs (AMD EPYC, Intel Xeon).", "RPBE single points on a crystal at several volumes in VASP, 3 runs (2 to 4 atoms): 23 to 237 s each on 16 vCPUs (AMD EPYC, Intel Xeon).", "BEEF-vdW single points on a crystal at several volumes in VASP, 3 runs (2 to 4 atoms): 356 to 801 s each on 16 vCPUs (AMD EPYC, Intel Xeon).", "r²SCAN+rVV10 single points on a crystal at several volumes in VASP, 3 runs (2 to 4 atoms): 272 to 716 s each on 16 vCPUs (AMD EPYC, Intel Xeon).", "a search with the learned potential PET-MAD, 4 runs (48 atoms): 39 to 77 s each on 16 vCPUs (AMD EPYC).", "rev-vdW-DF2 relaxation of a slab in VASP, with the learned potential PET-MAD choosing the steps, 5 runs (48 atoms): 479 to 1,345 s each on 16 vCPUs (AMD EPYC, Intel Xeon).", "rev-vdW-DF2 single point on a slab in VASP, with Bader's charges by critic2, 4 runs (48 atoms): 404 to 767 s each on 16 vCPUs (AMD EPYC, Intel Xeon).", "RPBE, BEEF-vdW and r²SCAN+rVV10 single points on a slab in VASP, 4 runs (48 atoms): 854 to 1,698 s each on 16 vCPUs (AMD EPYC, Intel Xeon).", "rev-vdW-DF2 test for spin in VASP, 4 runs (48 atoms): 997 to 7,524 s each on 16 vCPUs (AMD EPYC, Intel Xeon)."]}